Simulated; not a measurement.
{"formula": "Ti5Fe4In", "space_group": "P4/mmm", "property": "magnetocrystalline anisotropy and orbital moments", "method": {"name": "r²SCAN with spin–orbit coupling, in the projected form, by second variation, summed by tetrahedra", "program": "dft", "known_error": "On 20 ferromagnetic metals in our tests, given their measured structures and orders, it had the measured easy direction for 16 and the anisotropy constant within a factor of two for 10, but another order can reverse its sign. r²SCAN has no unique form for spins that can tilt. On 60 random magnets with small cells, in the DFT code but with smearing, older PAW data and coarser k-meshes, the spin–orbit part in its multicollinear form, which we trust less, differed from the projected form's by a median of 21%, and had the other sign for 6. In the projected form, second variation came within 10% of self-consistent runs for 56 of the 58 of those that had both."}, "notes": ["The anisotropy is for 0 K, and includes the dipolar energy. We haven't tested the orbital moments against measurements.", "An element's sites are numbered as they come in the structure.", "The remaining notes are on the crystal's structure and ground state.", "r²SCAN puts the magnetic metals Cr, Fe and Co too low in energy beside many of their compounds, so one that has been made can seem unstable, most of all where that element is among its competing phases.", "r²SCAN can give a metal moments that are too large, or that the real one lacks, and can choose the wrong order."], "caution": "The crystal's structure or ground state is in some doubt; see the notes after the results.", "structure": {"cell": {"a": 3.024, "c": 16.097}, "sites": [["Ti", "1a", 0, 0, 0], ["Ti", "2g", 0, 0, 0.1852], ["Ti", "2g", 0, 0, 0.3673], ["Fe", "2h", 0.5, 0.5, 0.0929], ["Fe", "2h", 0.5, 0.5, 0.281], ["In", "1d", 0.5, 0.5, 0.5]], "relaxed_in": "r²SCAN", "starting_structure": "a calculated one from the Alexandria database"}, "values": {"anisotropy_constant_MJ_per_m3": -0.093, "anisotropy_energy_meV_per_magnetic_atom": -0.021, "easy_plane_at_right_angles_to": "c", "direction_is_clear_of_the_k_point_error": true, "spin_magnetisation_T": 0.14, "orbital_moments_μB": {"spins along c": {"Ti1": -0.021, "Ti2": -0.02, "Ti3": -0.023, "Fe1": 0.047, "Fe2": 0.036}, "spins along a": {"Ti1": -0.022, "Ti2": -0.019, "Ti3": -0.024, "Fe1": 0.045, "Fe2": 0.037}}}, "ground_state": {"method": "r²SCAN", "program": "dft", "energy_above_hull_meV_per_atom": 29, "magnetic_order": "ferrimagnetic", "kind_of_order_is_decided_in_this_method": false}, "notes_on_the_results": {"notes": ["Spin–orbit coupling is added to the collinear state by second variation. In r²SCAN the spin moments within atomic spheres are Ti1 −0.90, Ti2 −0.85, Ti3 −0.64, Fe1 1.92, Fe2 1.91, In 0.04 μB. The magnetic atoms are taken to be those of Fe1 and Fe2.", "The spins lie in the plane at right angles to c. Along c they cost 0.0213 meV per magnetic atom more, so K = −0.093 MJ/m³, to within about 0.029 from the k-points and how they are summed.", "In meV per magnetic atom, the energy along a less that along c is made of −0.0114 from spin–orbit coupling in second variation with smearing, −0.0068 from removing the smearing and −0.0031 from the dipolar fields between the atoms (without a sample's shape). Half the change in each element's spin–orbit energy is Ti −0.0025, Fe +0.0034, In −0.0115. That splits what two elements cause together equally between them, and would add up to the first part if second order were exact. The shares leave out what removing the smearing adds, so they are at best a rough guide to which element causes the anisotropy.", "Orbital moments are means over a site's atoms, projected on orthogonalised (Löwdin) atomic orbitals, in second variation, and positive where parallel to the atom's spin.", "The anisotropy field 2|K|/M would be 1.63 T, but no field, magnetic hardness or energy product is given as a value where μ₀M is under 0.2 T.", "The dipolar part is summed over the spin density of the run without spin–orbit coupling. It leaves out each atom's field on itself, taking an atom to be all the points that lie nearest to it. With touching spheres as the atoms, it would be −0.0032 meV per magnetic atom, in place of −0.0031.", "In its projected form, r²SCAN sees the spin density only along the direction that is being tested, so a tilt of the spins away from that direction has no exchange field.", "The finest k-mesh has 2,304 points. The directions' energies are summed on it by tetrahedra, which have no smearing but converge more slowly with the k-mesh. The density, the spin and orbital moments and the elements' shares have a Gaussian smearing of 0.1 eV. The PAW data and the cutoff, of 561 eV, are the defaults of the DFT code.", "The remaining notes are on the crystal's structure and ground state.", "The magnetic order is undecided, since the lowest states are too close to rank with confidence."]}, "run_times": {"this_property": ["r²SCAN single point (10 atoms, 288 k-points, spin-polarised): 42 s on 4 vCPUs (Intel Xeon).", "NumPy and SciPy, dipolar sum over the spin density: 8 s on 4 vCPUs (Intel Xeon).", "r²SCAN single point with force-theorem magnetic anisotropy, continued from the converged state (10 atoms, 288 k-points, 2,304-point k-mesh for the non-self-consistent bands, spin-polarised): 4.4 min on 4 vCPUs (Intel Xeon).", "Together these used 21 vCPU-minutes."]}}